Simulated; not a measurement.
{"formula": "K2V3O8", "space_group": "P4bm", "property": "a calculation that gave no result", "of": {"calculation": "a slab", "settings": {"faces": 3, "most_electrons": 3000, "hybrid_electrons": 1650, "states": true, "thickness": 12, "hybrid": true}, "face": "(1 0 1)", "cut": "1 of 2"}, "method": {"name": "a slab, for the crystal as relaxed in r²SCAN+U (U = 1 eV on V)", "program": "dft"}, "notes": ["The remaining notes are on the crystal's structure and ground state.", "r²SCAN+U can choose the wrong magnetic order, or give one to a crystal that really has none.", "A U can give moments to a compound with one d electron that really has none, as it does the metal SrVO₃, and VO₂, whose ions really pair."], "caution": "Some of these results are doubtful; see the notes after them.", "structure": {"cell": {"a": 8.872, "c": 5.282}, "sites": [["K", "4c", 0.1691, 0.6691, 0], ["V", "2a", 0, 0, 0.461], ["V", "4c", 0.3659, 0.8659, 0.4685], ["O", "2a", 0, 0, 0.7639], ["O", "2b", 0.5, 0, 0.3465], ["O", "4c", 0.3693, 0.8693, 0.7777], ["O", "8d", 0.0866, 0.1921, 0.3533]], "relaxed_in": "r²SCAN+U (U = 1 eV on V)", "starting_structure": "a calculated one from the Materials Project"}, "ground_state": {"method": "r²SCAN+U", "program": "dft", "energy_above_hull_meV_per_atom": 0, "magnetic_order": "ferromagnetic", "kind_of_order_is_decided_in_this_method": false}, "notes_on_the_results": {"notes": ["Those differ slightly, which adds to the error of any difference between the runs, and can by itself fail a check.", "The slab of (1 0 1) gave no values. A run needed more time or memory than it was given.", "The remaining notes are on the crystal's structure and ground state.", "The magnetic order is undecided, since the lowest states are too close to rank with confidence."]}, "run_times": {"this_calculation": ["The learned potential PET-OMat, first guess at the structure, which DFT may not use (26 atoms): 7 s on 4 vCPUs (Intel Xeon).", "The learned potential PET-OMat, screening and relaxations of candidate slabs, 8 runs: from 13 s (at most 96 atoms) to 6.6 min (at most 96 atoms, 6 faces) on 16 vCPUs, summing to 28 min.", "r²SCAN+U single point (78 atoms, 9 k-points, spin-polarised, cell with vacuum): 20 min on 16 vCPUs (AMD EPYC).", "r²SCAN+U single point, 2 runs (spin-polarised, cell with vacuum): 19 min (130 atoms, 6 k-points) and 39 min (78 atoms, 49 k-points) on 32 vCPUs (Intel Xeon).", "r²SCAN+U single point, 4 runs (26 atoms, spin-polarised): from 32 s (36 k-points) to 46 s (48 k-points) on 4 vCPUs (AMD EPYC), summing to 2.5 min.", "r²SCAN+U single point, 14 runs (spin-polarised): from 26 s (26 atoms, 60 k-points) to 32 min (182 atoms, 6 k-points, cell with vacuum) on 16 vCPUs, summing to 73 min.", "r²SCAN+U single point, 3 runs (spin-polarised, cell with vacuum): from 19 min (156 atoms, 28 k-points) to 37 min (130 atoms, 42 k-points) on 32 vCPUs (AMD EPYC), summing to 81 min.", "r²SCAN+U relaxation in a fixed cell, 5 runs (spin-polarised): from 49 s (26 atoms, 36 k-points, 6 steps) to 11 min (78 atoms, 8 k-points, cell with vacuum, 27 steps) on 16 vCPUs (AMD EPYC), summing to 20 min.", "r²SCAN+U single point with band energies, 2 runs (78 atoms, 12 k-points, bands at 29 k-points, spin-polarised, cell with vacuum): 4.7 min each on 16 vCPUs (AMD EPYC).", "r²SCAN+U single point with band energies (26 atoms, 16 k-points, bands at 1 k-point, spin-polarised): 22 s on 4 vCPUs (AMD EPYC).", "HSE06 single point with band energies (26 atoms, 16 k-points, bands at 2 k-points, spin-polarised): 50 s on 16 vCPUs (AMD EPYC).", "HSE06 single point, 2 runs (52 atoms, 6 k-points, spin-polarised, cell with vacuum): 62 to 67 min each on 16 vCPUs (AMD EPYC).", "r²SCAN+U single point, out of memory (130 atoms, 42 k-points, spin-polarised, cell with vacuum): 63 s on 32 vCPUs (AMD EPYC).", "Together these used 150 vCPU-hours."]}}